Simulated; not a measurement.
{"material": "amorphous SiO₂/largely crystalline HfO₂ with an oxide layer of 75% Dy and 25% Na", "family": "dipole layers between amorphous silica and largely crystalline hafnia", "design": {"dopant": "Na", "codopant": "Dy", "share": 75}, "added_cations_1e14_per_cm2": {"Dy": 5.44, "Na": 1.81}, "method": "Learned potentials made this structure. NEP89 quenched the two films, and PET-MAD relaxed them, and then, with every mass set to 25 u, melted the middle of the stack at 5000 K, held it at 3200 K for 4.5 ps, cooled it to 1400 K in 9 ps and then to 100 K, and relaxed it. r²SCAN in our DFT code at 500 eV (PAW, Γ point, dipole correction) then relaxed it for up to 12 steps, towards 0.12 eV/Å. Atoms tagged 0 stayed where the potentials put them, and those tagged 2 moved as one body. The undoped stacks' and crystalline oxides' values were calculated beforehand in our DFT code, with the same PAW files. A threshold shift is the vacuum step of a blank, which is the same stack with a layer of HfO₂, less this stack's. The learned potential is poor for open 4f shells, so it melted Y in place of Dy, and only the DFT relaxation tells the two apart. There Dy is trivalent, with its 4f electrons held in the core, so their levels are left out of the gap.", "check_against_measurements": "This method missed its check: for six elements, differences between mean shifts were 0.32 V off, where 0.25 was allowed and predicting no change gives 0.44. That supports a large change's direction, and not its size. The other quantities are unchecked. Measured with Dy alone, in other stacks: about −0.25 V from a 1 nm cap, of which an unknown share reached the interface (Van Elshocht et al., Journal of Vacuum Science and Technology B 27, 209, 2009). No measured shift was compared for Na.", "limits": "There is no silicon channel, gate metal or fixed charge, and the layer was put at the interface by hand. The potentials have no explicit long-range electrostatics. PET-MAD's energies favour large dipoles more than r²SCAN's do, so it probably exaggerates differences between layers. The slab's free faces can set its gap. The melt's height is fixed by an assumed volume for each oxide, which the added thickness mostly repeats.", "note": "This is one small glass. Its step scatters from glass to glass by 0.6 to 1.2 V, depending on the layer, so only the mean of many is a prediction. A state's shares are as our DFT code divides it among the atoms, and another division would give other shares.", "caution": "Some of these results are doubtful; see the notes after them.", "zero_of_the_shifts": "The blank only adds HfO₂ to HfO₂, which should shift nothing, yet its vacuum step lies 0.26 ± 0.05 V from that of the stack with no layer, for an unknown cause. So the zero of these shifts is unsure by about that much, and those from the blank were mostly more negative than the measured ones.", "threshold_shift_of_all_cells_V": {"mean": -0.84, "standard_error": 0.089, "cells": 127, "mean_from_the_stack_with_no_layer": -0.579}, "r2SCAN": {"vacuum_step_hafnia_less_silica_eV": 0.616, "slab_gap_eV": 3.515, "highest_filled_state_shares": {"O": 0.95, "Si": 0.0, "Hf": 0.04, "Dy": 0.01, "Na": 0.0}, "lowest_empty_state_shares": {"O": 0.72, "Si": 0.2, "Hf": 0.0, "Dy": 0.02, "Na": 0.06}, "threshold_shift_V": -1.912, "largest_force_left_eV_per_angstrom": 0.225, "dopants": {"Dy": {"effective_coordination_number": 5.44, "oxygen_bond_angstrom": 2.249, "share_of_its_oxygens_on_Si": 0.31, "share_of_its_oxygens_on_Hf": 0.69}, "Na": {"effective_coordination_number": 3.62, "oxygen_bond_angstrom": 2.429, "share_of_its_oxygens_on_Si": 0.78, "share_of_its_oxygens_on_Hf": 0.22}}, "Si_O_Si_bridges": 44, "oxygens_on_one_Si": 8, "O_O_bonds": 0}, "structure_from_the_learned_potentials": {"cell_angstrom": [10.5, 10.5, 29.0], "elements": "O O Si O O O O Si O O O Si O O O Si O Si Si O O O O O O O Si O Si Si O O O Si O O Si O Si O Si O O O O Si O O Si O Si O O O O Si O O Si O O Si Si O O Si Si O Si Si O O O O Hf O O O O O O O O O Hf Hf O Hf Hf O O Hf O Hf O O O Hf O Hf Hf O O O O O O Hf Hf O O O Hf Hf O O Hf O Hf O O Hf O O O Hf O O O O Hf Hf O Hf O O O Hf O O O O Hf Hf O O O Dy O Dy O Dy O Dy Dy Dy O O O Na O Na", "tags": "100010011000011001001011001001101010111110011001111100111000010011110011221211122212221211122112112121212221221112121211222212211112221121112121111111111111111111", "positions_angstrom": [[6.458, 9.288, 9.908], [10.329, 9.98, 5.526], [3.38, 1.358, 6.229], [6.757, 5.049, 8.423], [0.647, 9.028, 10.018], [6.169, 8.656, 5.726], [4.841, 9.188, 7.908], [4.104, 0.617, 14.715], [8.026, 8.526, 14.566], [3.032, 5.545, 5.301], [8.821, 7.913, 5.602], [7.364, 7.682, 6.269], [7.902, 3.769, 6.454], [8.008, 7.263, 10.396], [2.781, 2.311, 10.281], [0.332, 0.782, 6.344], [10.494, 8.426, 7.634], [4.006, 2.151, 9.259], [10.331, 9.633, 8.723], [9.469, 2.91, 8.45], [0.178, 2.775, 10.838], [4.723, 3.605, 9.05], [4.661, 6.22, 9.883], [4.974, 0.864, 9.728], [10.488, 4.592, 6.746], [1.016, 7.548, 5.335], [10.125, 3.764, 9.71], [3.54, 8.05, 5.963], [9.413, 3.357, 6.889], [3.962, 7.363, 10.923], [7.87, 1.301, 14.819], [0.295, 0.471, 7.948], [2.823, 7.349, 16.092], [10.304, 8.426, 6.004], [2.338, 7.081, 10.987], [1.853, 0.997, 5.909], [0.998, 7.976, 11.251], [4.774, 7.457, 12.285], [1.632, 2.291, 11.446], [8.017, 5.513, 12.509], [1.447, 10.344, 13.17], [9.912, 2.078, 6.022], [6.963, 6.157, 5.966], [6.301, 4.394, 10.917], [0.894, 4.646, 9.216], [3.625, 4.202, 6.067], [1.872, 6.428, 7.466], [1.201, 8.82, 12.62], [7.704, 8.442, 9.336], [3.918, 8.883, 10.257], [5.578, 4.895, 9.579], [3.003, 0.04, 13.643], [3.558, 1.579, 7.836], [3.666, 2.724, 5.377], [7.322, 2.735, 12.636], [4.974, 9.734, 9.423], [2.102, 3.166, 12.698], [4.324, 0.111, 5.762], [2.386, 6.914, 5.983], [5.187, 4.408, 6.434], [7.48, 7.823, 7.869], [8.87, 6.144, 11.222], [4.714, 9.126, 6.307], [2.556, 3.998, 7.29], [10.267, 6.904, 11.541], [6.812, 4.312, 12.454], [6.863, 1.403, 13.575], [0.358, 0.242, 14.28], [6.7, 4.818, 6.812], [1.29, 4.928, 7.702], [9.077, 4.829, 10.295], [8.787, 9.685, 9.239], [6.444, 5.743, 23.635], [1.193, 8.497, 21.874], [1.008, 6.421, 16.335], [1.185, 5.77, 21.683], [4.843, 2.295, 17.936], [6.438, 1.871, 19.841], [10.102, 5.431, 15.38], [4.697, 8.499, 21.862], [4.696, 0.524, 21.678], [6.444, 0.493, 23.63], [1.119, 7.403, 18.14], [2.941, 5.745, 23.629], [9.946, 9.617, 22.172], [8.192, 1.78, 23.267], [4.865, 7.435, 17.867], [8.192, 7.029, 23.264], [1.159, 0.658, 19.574], [5.634, 4.537, 13.495], [3.018, 7.168, 19.69], [4.693, 1.782, 23.261], [4.692, 3.248, 21.872], [4.554, 0.94, 19.492], [6.438, 4.595, 20.015], [9.943, 8.182, 23.699], [8.13, 2.23, 17.974], [8.207, 0.782, 19.516], [6.441, 8.184, 23.686], [6.46, 3.344, 18.41], [4.693, 7.034, 23.256], [10.105, 8.007, 16.281], [6.441, 2.934, 23.696], [6.046, 6.798, 15.26], [1.189, 3.245, 21.871], [9.94, 5.74, 23.635], [8.199, 8.494, 21.874], [9.908, 8.568, 18.362], [9.938, 4.364, 22.164], [9.94, 2.932, 23.692], [6.425, 7.153, 19.828], [9.966, 4.596, 19.963], [8.164, 6.017, 19.54], [2.94, 4.365, 22.164], [9.85, 9.863, 20.028], [2.947, 8.184, 23.686], [4.65, 6.004, 19.573], [9.947, 0.492, 23.644], [9.845, 3.4, 18.223], [2.96, 4.675, 19.992], [2.941, 2.933, 23.692], [2.946, 9.616, 22.161], [8.199, 0.518, 21.686], [4.694, 5.769, 21.679], [9.853, 7.121, 19.79], [1.192, 1.78, 23.264], [2.948, 0.492, 23.628], [6.803, 0.04, 12.722], [8.245, 9.94, 17.868], [6.665, 9.83, 20.042], [4.489, 6.209, 16.25], [6.443, 4.365, 22.166], [8.19, 3.241, 21.872], [1.19, 7.031, 23.263], [2.694, 1.871, 19.2], [10.017, 1.903, 19.614], [8.191, 5.768, 21.683], [1.295, 5.962, 19.616], [8.063, 7.41, 17.884], [2.908, 9.974, 20.026], [1.189, 0.522, 21.683], [4.962, 4.904, 17.798], [6.45, 9.617, 22.161], [6.458, 8.682, 18.445], [4.944, 9.857, 15.206], [3.191, 4.705, 15.644], [0.975, 9.971, 17.986], [2.972, 8.726, 18.08], [1.305, 0.766, 11.836], [5.993, 8.618, 13.729], [4.859, 10.002, 18.167], [2.782, 3.118, 17.338], [5.219, 1.673, 13.938], [8.31, 6.681, 15.664], [9.132, 10.122, 15.427], [3.805, 3.486, 13.967], [1.108, 4.936, 17.819], [0.62, 2.512, 17.038], [8.156, 4.745, 17.917], [10.495, 2.818, 14.739], [3.34, 1.796, 15.544], [7.371, 0.866, 10.699]]}, "structure_after_r2SCAN": {"cell_angstrom": [10.5, 10.5, 29.0], "elements": "O O Si O O O O Si O O O Si O O O Si O Si Si O O O O O O O Si O Si Si O O O Si O O Si O Si O Si O O O O Si O O Si O Si O O O O Si O O Si O O Si Si O O Si Si O Si Si O O O O Hf O O O O O O O O O Hf Hf O Hf Hf O O Hf O Hf O O O Hf O Hf Hf O O O O O O Hf Hf O O O Hf Hf O O Hf O Hf O O Hf O O O Hf O O O O Hf Hf O Hf O O O Hf O O O O Hf Hf O O O Dy O Dy O Dy O Dy Dy Dy O O O Na O Na", "tags": "100010011000011001001011001001101010111110011001111100111000010011110011221211122212221211122112112121212221221112121211222212211112221121112121111111111111111111", "positions_angstrom": [[6.449, 9.298, 9.883], [10.329, 9.98, 5.526], [3.38, 1.358, 6.229], [6.757, 5.049, 8.423], [0.647, 9.001, 9.984], [6.169, 8.656, 5.726], [4.841, 9.188, 7.908], [4.353, 0.608, 14.274], [8.499, 8.629, 13.943], [3.032, 5.545, 5.301], [8.821, 7.913, 5.602], [7.364, 7.682, 6.269], [7.902, 3.769, 6.454], [8.05, 7.325, 10.386], [2.74, 2.373, 10.196], [0.332, 0.782, 6.344], [10.494, 8.426, 7.634], [4.003, 2.161, 9.25], [10.331, 9.633, 8.723], [9.469, 2.91, 8.45], [0.114, 2.737, 10.78], [4.723, 3.605, 9.05], [4.604, 6.265, 9.685], [4.97, 0.886, 9.713], [10.488, 4.592, 6.746], [1.016, 7.548, 5.335], [10.104, 3.786, 9.701], [3.54, 8.05, 5.963], [9.413, 3.357, 6.889], [3.997, 7.364, 10.828], [7.895, 1.34, 14.544], [0.295, 0.471, 7.948], [3.474, 7.205, 15.368], [10.304, 8.426, 6.004], [2.382, 7.065, 10.946], [1.853, 0.997, 5.909], [1.05, 7.969, 11.214], [4.938, 7.363, 12.099], [1.58, 2.244, 11.336], [8.073, 5.632, 12.478], [1.596, 10.359, 12.991], [9.912, 2.078, 6.022], [6.963, 6.157, 5.966], [6.162, 4.607, 10.988], [0.882, 4.657, 9.213], [3.625, 4.202, 6.067], [1.872, 6.428, 7.466], [1.256, 8.821, 12.561], [7.702, 8.476, 9.319], [3.904, 8.916, 10.246], [5.542, 4.938, 9.549], [3.189, 0.021, 13.282], [3.558, 1.579, 7.836], [3.666, 2.724, 5.377], [7.441, 2.921, 12.442], [4.968, 9.759, 9.42], [2.036, 3.09, 12.599], [4.324, 0.111, 5.762], [2.386, 6.914, 5.983], [5.187, 4.408, 6.434], [7.48, 7.823, 7.869], [8.92, 6.191, 11.17], [4.714, 9.126, 6.307], [2.556, 3.998, 7.29], [10.338, 6.881, 11.476], [6.861, 4.454, 12.453], [7.028, 1.473, 13.214], [0.642, 0.444, 14.132], [6.7, 4.818, 6.812], [1.29, 4.928, 7.702], [9.046, 4.86, 10.249], [8.777, 9.722, 9.184], [7.022, 5.527, 22.937], [1.772, 8.281, 21.176], [1.678, 6.11, 15.636], [1.764, 5.554, 20.985], [5.464, 2.018, 17.288], [7.082, 1.668, 19.178], [10.681, 5.303, 14.671], [5.276, 8.283, 21.165], [5.275, 0.308, 20.98], [7.022, 0.277, 22.932], [1.745, 7.148, 17.396], [3.52, 5.529, 22.931], [10.525, 9.401, 21.474], [8.77, 1.564, 22.569], [5.436, 7.142, 17.198], [8.771, 6.813, 22.567], [1.754, 0.575, 18.802], [5.768, 4.629, 13.624], [3.594, 6.923, 19.032], [5.272, 1.566, 22.563], [5.271, 3.032, 21.174], [5.22, 0.629, 18.849], [6.979, 4.376, 19.292], [10.522, 7.966, 23.001], [8.812, 1.931, 17.295], [8.808, 0.521, 18.882], [7.02, 7.968, 22.988], [7.091, 3.067, 17.724], [5.272, 6.818, 22.558], [10.677, 7.877, 15.591], [7.02, 2.718, 22.998], [6.63, 6.973, 14.756], [1.768, 3.029, 21.174], [10.519, 5.524, 22.937], [8.778, 8.278, 21.176], [10.554, 8.357, 17.621], [10.517, 4.148, 21.467], [10.519, 2.716, 22.994], [7.005, 6.936, 19.155], [10.529, 4.411, 19.358], [8.74, 5.81, 18.853], [3.518, 4.149, 21.467], [10.44, 9.65, 19.298], [3.525, 7.968, 22.988], [5.242, 5.772, 18.86], [10.525, 0.276, 22.946], [10.444, 3.141, 17.796], [3.528, 4.418, 19.172], [3.519, 2.717, 22.994], [3.525, 9.4, 21.463], [8.778, 0.302, 20.989], [5.273, 5.553, 20.981], [10.462, 6.902, 19.058], [1.77, 1.564, 22.566], [3.526, 0.276, 22.93], [7.132, 0.182, 12.272], [8.781, 9.694, 17.187], [7.194, 9.62, 19.343], [5.089, 6.024, 15.505], [7.022, 4.149, 21.468], [8.768, 3.025, 21.174], [1.769, 6.815, 22.565], [3.457, 1.669, 18.838], [10.503, 1.704, 19.216], [8.769, 5.552, 20.985], [1.844, 5.789, 18.927], [8.645, 7.158, 17.189], [3.49, 9.739, 19.311], [1.767, 0.306, 20.985], [5.487, 4.628, 17.037], [7.028, 9.401, 21.463], [7.026, 8.417, 17.758], [5.29, 9.891, 14.661], [3.32, 4.667, 15.211], [1.607, 9.734, 17.319], [3.555, 8.5, 17.424], [1.339, 0.693, 11.607], [6.402, 8.656, 13.281], [5.464, 9.721, 17.455], [3.486, 3.082, 17.173], [5.356, 1.68, 13.383], [8.954, 6.71, 14.953], [9.298, 10.244, 15.038], [3.882, 3.408, 13.634], [1.5, 4.672, 17.186], [1.459, 2.023, 17.126], [8.762, 4.454, 17.326], [11.33, 2.73, 14.609], [3.636, 1.792, 15.136], [7.643, 1.032, 10.333]]}, "notes_on_the_results": {"known_limit": "Where our DFT code holds a lanthanide's 4f shell in the core, it uses pslibrary's PAW files with an added f projector. That projector was set by agreement with VASP, so a repeat in VASP isn't wholly independent. "}, "run_times": ["melt and quench of 2 cells with the learned potential PET-MAD, 64 runs (162 atoms): 2,286 to 7,151 s each on 4 vCPUs (AMD EPYC, Intel Xeon).", "r²SCAN relaxation in our DFT code, 127 runs (162 atoms): 120 to 1,140 s each on 16 vCPUs (AMD EPYC, Intel Xeon).", "HSE06 single point in our DFT code, 4 runs (162 atoms): 818 to 1,476 s each on 16 vCPUs (Intel Xeon)."]}